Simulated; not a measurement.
{"formula": "Rb3In2I5", "space_group": "C2/m", "property": "relaxed structure and formation energy", "method": {"name": "r²SCAN+rVV10", "program": "our DFT code"}, "notes": ["A learned potential took the relaxation's first steps, and DFT finished it. No distortion of lower symmetry was looked for, except any that an order of spins or orbitals brings, so the crystal may be unstable against one.", "The values with spin–orbit coupling rest on a further run, with no atom moved. All the others leave it out. In our tests on six compounds, our DFT code and VASP differed by 0.01 eV per atom on average in the coupling's effect on the formation energy.", "The hull is built from a list of measured and predicted phases of these elements, in the same method. Most of those were relaxed by a learned potential and then loosely by DFT, which in a few left the potential's cell as it was.", "A label such as Rb1 counts that element's sites, in the structure's order.", "The formation energy is relative to bcc Rb, fcc In and solid I₂.", "Our list of phases has no other structure of this formula, so none was compared.", "The gap of a halide in r²SCAN+rVV10 is typically 25 to 35% too narrow, by our tests."], "structure": {"cell": {"a": 16.744, "b": 5.066, "c": 12.302, "beta": 119.23}, "sites": [["Rb", "2a", 0, 0, 0], ["Rb", "4i", 0.2049, 0, 0.7951], ["In", "4i", 0.4029, 0, 0.5951], ["I", "2c", 0, 0, 0.5], ["I", "4i", 0.1949, 0, 0.3129], ["I", "4i", 0.4023, 0, 0.1092]], "relaxed_in": "r²SCAN+rVV10", "before_relaxation": {"source": "a calculated one from the Alexandria database", "space_group": "C2/m", "cell": {"a": 17.08, "b": 5.18, "c": 12.575, "beta": 119.2}, "sites": [["Rb", "2a", 0, 0, 0], ["Rb", "4i", 0.2039, 0, 0.794], ["In", "4i", 0.4032, 0, 0.597], ["I", "2c", 0, 0, 0.5], ["I", "4i", 0.1951, 0, 0.3137], ["I", "4i", 0.4023, 0, 0.1085]]}}, "values": {"formation_energy_eV_per_atom": -1.2, "energy_above_hull_meV_per_atom": 35, "cohesive_energy_eV_per_atom": 2.71, "band_gap_eV": 2.6, "gap_is_direct": false, "least_direct_gap_eV": 2.68, "density_g_per_cm3": 4.09, "volume_Å3_per_atom": 45.54, "magnetic_order": "none", "formation_energy_with_spin_orbit_eV_per_atom": -1.185, "band_gap_with_spin_orbit_eV": 2.53, "least_direct_gap_with_spin_orbit_eV": 2.6, "dimensions_of_bonding": 3, "is_polar": false, "nearest_neighbours_Å": {"In–I": 3.49, "Rb–I": 3.58}, "neighbours": {"Rb1": "6 I (4 at 3.61 and 2 at 3.63 Å) [RbI₆ octahedron, angles 87 to 93°]", "Rb2": "6 I at 3.58 to 3.66 Å [RbI₆ octahedron]", "In": "6 I at 3.49 to 3.52 Å [InI₆ octahedron, angles 86 to 94°]", "I1": "4 In at 3.51 Å and 2 Rb at 3.58 Å", "I2": "3 In (2 at 3.49 and 1 at 3.52 Å) and 3 Rb at 3.63 Å", "I3": "1 In at 3.50 Å and 5 Rb (2 at 3.61, 2 at 3.62 and 1 at 3.66 Å)"}, "lowest_mixture_of_other_formulas": [{"formula": "RbI", "space_group": "Fm-3m", "share_of_atoms": 0.6, "formation_energy_eV_per_atom": -1.71, "structure_is_from": "the Materials Project"}, {"formula": "InI", "space_group": "Cmcm", "share_of_atoms": 0.4, "formation_energy_eV_per_atom": -0.522, "structure_is_from": "the Materials Project"}], "energy_above_that_mixture_meV_per_atom": 35}, "notes_on_the_results": {"notes": ["Through its 6 I, In shares edges with 5 In, and corners with 2 In (In–I–In 180°). That count leaves out Rb.", "No moments survive from a start with parallel spins.", "The band gap is indirect, from the zone-boundary point k = (0.5, 0.5, 0) to the zone-boundary point k = (1, 0, −0.5). The least direct gap lies at the zone-boundary point k = (1, 0, 0). Here k is in the reciprocal axes of the conventional cell."], "on_the_method": {"known_error": "On compounds with a large volume per atom in our tests, it missed measured formation enthalpies by 0.06 eV per atom and volumes by 1.7% on average. Its competing phases and elements may have used any of our builds. Put on one zero, their energies agreed within 0.13 meV per atom in nine of ten, but about one magnetic run in fifty ended in another state."}}, "run_times": {"relaxation_and_ground_state": ["The learned potential PET-MAD, first guess at the structure, which DFT may not use (10 atoms): 15 s on 4 vCPUs (AMD EPYC).", "Our DFT code, r²SCAN+rVV10 single point, 2 runs (10 atoms): 11 s (24 k-points) and 34 s (20 k-points, spin-polarised) on 4 vCPUs (Intel Xeon).", "Our DFT code, r²SCAN+rVV10 relaxation, 2 runs (10 atoms): 7 s (20 k-points, 8 steps) and 10 s (108 k-points, 2 steps) on 16 vCPUs.", "Our DFT code, r²SCAN+rVV10 single point with band energies, 2 runs (10 atoms, 24 k-points): 5 s (bands at 33 k-points) and 7 s (bands at 62 k-points) on 16 vCPUs (AMD EPYC).", "Our DFT code, r²SCAN+rVV10+SOC single point with band energies (10 atoms, 24 k-points, bands at 10 k-points): 7 s on 16 vCPUs (AMD EPYC).", "Together these used 14 vCPU-minutes."]}}